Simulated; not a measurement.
{"formula": "La3Pd3Ga", "space_group": "C2/m", "property": "Bader charges", "method": {"name": "r²SCAN, with Bader's analysis of the density", "program": "our DFT code", "known_error": "In our tests on over 100 crystals, our DFT code's and VASP's mean charges of an element differed by 0.01 e in the median, and by about 0.3 e at most, in perchlorates, where our DFT code's match a calculation with all the electrons."}, "notes": ["Sites are numbered by element in the order of the structure's list, and are given only where an element's atoms differ by 0.05 e or more.", "A Bader charge is not an oxidation state: in a salt it's usually smaller, and in an alloy it also counts how the atoms share the space.", "Our own script averages the atoms' charges, and gives any maximum of the density on a bond between two like atoms of a non-metal or metalloid to those atoms.", "Electrons between the atoms, as in an electride, count as an atom's unless the density has a maximum there."], "values": {"mean_charges_e": {"La": 1.38, "Pd": -1.32, "Ga": -0.18}, "charges_of_unlike_sites_e": {"La1": 1.42, "La2": 1.37, "La3": 1.35, "Pd1": -1.14, "Pd2": -1.41, "Pd3": -1.42}, "mean_basin_volumes_Å3": {"La": 23.8, "Pd": 26.8, "Ga": 18.8}}, "structure": {"cell": {"a": 11.56, "b": 4.18, "c": 15.062, "beta": 110.26}, "sites": [["La", "4i", 0.0282, 0, 0.3851], ["La", "4i", 0.1004, 0, 0.924], ["La", "4i", 0.2358, 0, 0.2298], ["Pd", "4i", 0.3654, 0, 0.4569], ["Pd", "4i", 0.3759, 0, 0.925], ["Pd", "4i", 0.4665, 0, 0.7641], ["Ga", "4i", 0.2582, 0, 0.5973]], "relaxed_in": "r²SCAN", "starting_structure": "a calculated one from the Alexandria database"}, "ground_state": {"method": "r²SCAN", "program": "our DFT code", "energy_above_hull_meV_per_atom": 46, "magnetic_order": "none"}, "run_times": {"this_property": ["Our DFT code, r²SCAN single point with Bader charges (14 atoms, 288 k-points): 27 s on 16 vCPUs (AMD EPYC)."]}}